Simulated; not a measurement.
{"formula": "BaSr5Pt3", "space_group": "P2/m", "property": "Bader charges", "method": {"name": "r²SCAN, with Bader's analysis of the density", "program": "our DFT code", "known_error": "In our tests on over 100 crystals, our DFT code's and VASP's mean charges of an element differed by 0.01 e in the median, and by about 0.3 e at most, in perchlorates, where our DFT code's match a calculation with all the electrons."}, "notes": ["Sites are numbered by element in the order of the structure's list, and are given only where an element's atoms differ by 0.05 e or more.", "A Bader charge is not an oxidation state: in a salt it's usually smaller, and in an alloy it also counts how the atoms share the space.", "Our own script averages the atoms' charges, and gives any maximum of the density on a bond between two like atoms of a non-metal or metalloid to those atoms.", "Electrons between the atoms, as in an electride, count as an atom's unless the density has a maximum there.", "The values leave out spin–orbit coupling."], "values": {"mean_charges_e": {"Ba": 1.05, "Sr": 1.14, "Pt": -2.25}, "charges_of_unlike_sites_e": {"Sr1": 1.14, "Sr2": 1.16, "Sr3": 1.16, "Sr4": 1.15, "Sr5": 1.11, "Pt1": -2.36, "Pt2": -2.4, "Pt3": -2.22, "Pt4": -2.16}, "mean_basin_volumes_Å3": {"Ba": 36.2, "Sr": 29.0, "Pt": 55.5}}, "structure": {"cell": {"a": 7.146, "b": 4.494, "c": 21.662, "beta": 90.68}, "sites": [["Ba", "2m", 0.2758, 0, 0.2268], ["Sr", "2m", 0.2757, 0, 0.8943], ["Sr", "2m", 0.2908, 0, 0.5626], ["Sr", "2n", 0.2066, 0.5, 0.3988], ["Sr", "2n", 0.2237, 0.5, 0.0574], ["Sr", "2n", 0.2266, 0.5, 0.7258], ["Pt", "1a", 0, 0, 0], ["Pt", "1h", 0.5, 0.5, 0.5], ["Pt", "2m", 0.0071, 0, 0.6656], ["Pt", "2n", 0.4964, 0.5, 0.8355]], "relaxed_in": "r²SCAN", "starting_structure": "a calculated one from the Alexandria database"}, "ground_state": {"method": "r²SCAN", "program": "our DFT code", "energy_above_hull_meV_per_atom": 11, "magnetic_order": "none"}, "run_times": {"this_property": ["Our DFT code, r²SCAN single point with Bader charges (18 atoms, 144 k-points): 31 s on 16 vCPUs (AMD EPYC)."]}}